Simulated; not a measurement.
{"formula": "CsTlHgSe2", "space_group": "P2/c", "property": "orbital make-up of the electronic states", "method": {"name": "r²SCAN+rVV10, with Löwdin's projections of the states", "program": "our DFT code", "known_error": "In our tests on 61 crystals, our DFT code and VASP agreed within 0.05 eV on a centre and 1 point on a share nine times in ten, but another choice of orbitals often changes a share by 10 to 60% of itself, and typically moves a centre by 0.1 eV, or by 0.3 for an early metal's d and 0.7 for a metal's p."}, "notes": ["Our DFT code projects the states on free atoms' orbitals, made orthogonal by Löwdin's method, and our own script averages over energy, so counts and shares are approximate.", "A shell's centre is the mean energy of the middle 80% of its filled states, over all its element's atoms, and its marks are the means around their 10% and 90% points. Its count includes its share of the bonds, so a formally empty shell has one too.", "Energies are from the valence-band top, and states are counted down to −17 eV. A shell may have gaps between its marks, so its centre is a mean and needn't be a level. Weight in a distant band can pull a mark far out, and the centre too.", "The shares of the highest filled and the lowest empty state are means over any states that are degenerate with them. Those within 0.3 eV can differ, since a flatter band nearby can outweigh that state.", "The rest of the states lies in shells that aren't named, such as most elements' outer s, or in no orbital, as between the atoms. At the lowest empty state it is so large that the named shells are a poor description. Most metals' empty p shells aren't projected on, so their neighbours' counts and shares take in part of that weight.", "The empty d shell of Cs isn't projected on, so the other atoms' shares take in part of that weight.", "These states are calculated without spin–orbit coupling, which would split Cs 5p, Hg 5d, Se 4p and Tl 6p.", "The remaining notes are on the crystal's structure and ground state.", "The gap in r²SCAN+rVV10 is typically 20 to 30% too narrow, by our tests."], "caution": "The crystal's structure or ground state is in some doubt; see the notes after the results.", "values": {"filled_shells": {"Cs 5p": {"electrons_per_atom": 6.0, "centre_eV": -8.54, "lower_mark_eV": -8.7, "upper_mark_eV": -8.3}, "Tl 6s": {"electrons_per_atom": 1.8, "centre_eV": -4.76, "lower_mark_eV": -7.0, "upper_mark_eV": -0.5}, "Tl 6p": {"electrons_per_atom": 1.3, "centre_eV": null, "lower_mark_eV": null, "upper_mark_eV": -0.9}, "Hg 5d": {"electrons_per_atom": 9.9, "centre_eV": -7.07, "lower_mark_eV": -7.4, "upper_mark_eV": -6.5}, "Se 4p": {"electrons_per_atom": 4.8, "centre_eV": -1.82, "lower_mark_eV": -4.9, "upper_mark_eV": -0.5}}, "shares_within_0.3_eV_of_the_valence_band_top_percent": {"Se 4p": 75, "Tl 6s": 16, "Tl 6p": 4, "Hg 5d": 1, "the rest": 4}, "shares_within_0.3_eV_of_the_conduction_band_bottom_percent": {"Tl 6p": 39, "Se 4p": 28, "Hg 5d": 2, "Tl 6s": 1, "the rest": 31}, "shares_of_the_highest_filled_state_percent": {"Se 4p": 75, "Tl 6s": 17, "Tl 6p": 4, "Hg 5d": 1, "the rest": 3}, "shares_of_the_lowest_empty_state_percent": {"Tl 6p": 51, "Se 4p": 5, "the rest": 44}}, "structure": {"cell": {"a": 7.821, "b": 6.32, "c": 6.996, "beta": 102.63}, "sites": [["Cs", "2e", 0, 0.237, 0.25], ["Tl", "2f", 0.5, 0.0468, 0.25], ["Hg", "2b", 0.5, 0.5, 0], ["Se", "4g", 0.2506, 0.2807, 0.8229]], "relaxed_in": "r²SCAN+rVV10", "starting_structure": "a calculated one from the Alexandria database"}, "ground_state": {"method": "r²SCAN+rVV10", "program": "our DFT code", "energy_above_hull_meV_per_atom": 40, "magnetic_order": "none"}, "notes_on_the_results": {"notes": ["Part of Tl 6p lies far down, among the s bands, which pull its lower mark down to −11.7 eV, and can pull its centre too, which comes out at −3.68 eV, so neither is given as a value.", "The highest energy at which Cs 5p holds most of the states is −8.33 eV, and the next band begins 0.65 eV above that.", "The remaining notes are on the crystal's structure and ground state.", "The crystal's relaxation moved far from the starting structure."]}, "run_times": {"this_property": ["Our DFT code, r²SCAN+rVV10 single point with density of states (10 atoms, 4×4×4 k-mesh, 576-point k-mesh for the density of states): 37 s on 16 vCPUs (Intel Xeon)."]}}